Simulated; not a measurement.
{"formula": "La6Mg5Bi", "space_group": "Cmmm", "property": "optical response and colour of a metal", "method": {"name": "r²SCAN", "program": "our DFT code", "known_error": "In our tests on 21 metals, its reflectance near 633 nm missed the measured one by 4 percentage points in the median, but by 19 to 28 in copper, TiN and AuAl₂, and in an earlier test by 38 in VN."}, "notes": ["The spectrum is that of independent particles, without local fields or spin–orbit coupling. The free electrons' damping isn't calculated, but taken as 0.1 eV. The transitions between bands are smeared by 0.1 eV, and their lifetimes, which would smooth peaks and dips, are left out.", "A reflectance is a flat surface's at normal incidence, and the colour is that of its mirror reflection in daylight. They and ε are means over polarisations. The film is free-standing and has that mean ε, and the sunlight is AM1.5G. The sphere is far smaller than the wavelength, and a value for a range is a mean over photon energy.", "r²SCAN misplaces the f levels of La, so the transitions from or to them are unreliable.", "The lowest plasmon is taken as the first energy at which ε₁ rises through zero with an ε₂ under 2, or under 5 if that zero is sharp. The strongest peak of energy loss can lie far higher. Over 8 eV ε₁ often grazes zero, so the plasmon can be many eV wide, and another zero could have counted. Its energy hasn't been tested against measurement."], "structure": {"cell": {"a": 5.666, "b": 17.094, "c": 7.846}, "sites": [["La", "4k", 0, 0, 0.2533], ["La", "8n", 0, 0.3333, 0.2422], ["Mg", "2b", 0.5, 0, 0], ["Mg", "4i", 0, 0.1636, 0], ["Mg", "4j", 0, 0.1776, 0.5], ["Bi", "2c", 0.5, 0, 0.5]], "relaxed_in": "r²SCAN", "starting_structure": "a calculated one from the Alexandria database"}, "values": {"unscreened_plasma_energy_of_free_electrons_eV": 2.02, "least_unscreened_plasma_energy_over_polarisations_eV": 1.89, "polarisation_of_plasmon_and_onset": "along a", "lowest_plasmon_eV": 10.76, "interband_onset_eV": null, "reflectance_percent": {"450 nm": 51, "550 nm": 59, "633 nm": 61, "650 nm": 61}, "permittivity_at_633_nm": {"ε1": -6.7, "ε2": 20}, "interband_ε2": {"0.5 eV": 42, "0.75 eV": 35, "1 eV": 36, "1.25 eV": 37, "1.5 eV": 29, "2 eV": 19, "3 eV": 11, "5 eV": 5.6}, "plasmonic_quality_−ε1/ε2_at_633_nm": 0.33, "colour_CIELAB": {"L*": 81, "a*": 1, "b*": 7, "C*": 7}, "sunlight_absorbed_by_an_opaque_piece_percent": 41, "daylight_through_a_10_nm_film_percent": 28, "width_of_hyperbolic_range_eV": 0.0, "absorption_of_a_small_sphere_in_water_um2_per_um3": {"400 to 700 nm": 20, "700 to 1350 nm": 4.5}, "mean_interband_ε2_from_800_to_2500_nm": 36}, "ground_state": {"method": "r²SCAN", "program": "our DFT code", "energy_above_hull_meV_per_atom": 51, "magnetic_order": "none"}, "repeats": [{"of": "a metal's optical spectrum", "report": ["Where the record gives no value, any figure that this repeat has for it isn't a value either.", "Optical spectrum by independent particles, in VASP with r²SCAN, on the structure that r²SCAN relaxed in our DFT code, without local fields or spin–orbit coupling. It takes from our DFT code what the highest bands add to ε₁. The free electrons' damping isn't calculated, but taken as 0.1 eV. VASP smears the transitions by 0.25 eV, against 0.1 in our DFT code, so more of the lowest ones' absorption can show at 0.5 eV.", "The free electrons' plasma energy is 1.96 eV (2.2 along a, 1.8 along b and 1.8 along c). The plasmon is given for light polarised along a, where the crystal conducts best. That polarisation's ε₁ first rises through zero at 0.25 eV, but with an ε₂ of 99 that is too damped to count as a plasmon. The lowest zero that is sharp, or has little loss, is the plasmon at 10.80 eV.", "The transitions between bands give a mean ε₂ of 50 at 0.5 eV, 36 at 1 eV, 19 at 2 eV, 11 at 3 eV and 5.4 at 5 eV. For light polarised along a, their ε₂ is already over 1 at 0.3 eV, the lowest energy that is looked at, so no onset is given. A clear window, in which it stays under 1 just above the plasmon, is looked for only where the plasmon lies under 5 eV.", "At 633 nm (1.96 eV) the mean ε is −5.6 + 20i, so that −ε₁/ε₂ is 0.28, and a flat surface reflects 60%, as a mean over polarisations. By axis it reflects 58% along a, 61% along b and 60% along c, a contrast of 3 points.", "It reflects 51% at 450 nm, 58% at 550 nm and 60% at 650 nm. In daylight that is a lightness L* of 80, with a* = 0 (red is positive and green negative) and b* = 6 (yellow is positive and blue negative), for a chroma of 6.", "An opaque piece absorbs 42% of sunlight (AM1.5G), and a free film 10 nm thick, with its ε averaged over directions, would pass 27% of daylight.", "A sphere of it in water, far smaller than the wavelength, has a cross-section for absorption, in μm² for each μm³, of 20 from 400 to 700 nm and 4.6 from 700 to 1350 nm, as means over photon energy. It has no strong, clear peak between 0.5 and 5 eV, but rises to 83 by 5 eV. The sphere's plasmon needs ε₁ near −3.5 and a small ε₂.", "From 800 to 2500 nm the transitions between bands give a mean ε₂ of 36. Within that range their ε₂ is 50 at 0.5 eV, 38 at 0.75 eV, 36 at 1 eV, 34 at 1.25 eV and 29 at 1.5 eV.", "From 1.35 eV to 1.47 eV, ε₁ is negative for one polarisation and positive for another. But to count as hyperbolic it has to be larger in size than ε₂ in both, and no such range is 0.05 eV wide. Within that stretch it comes nearest at 1.42 eV, where ε is −1.3 + 28i along a, 1.7 + 32i along b and −0.76 + 33i along c.", "These values are from the mean of the spectra on several k-meshes, whose plasma energies are 1.9, 2.0 and 2.0 eV."]}], "notes_on_the_results": {"notes": ["The free electrons' plasma energy is 2.02 eV (2.2 along a, 2.0 along b and 1.9 along c). The plasmon is given for light polarised along a, where the crystal conducts best. That polarisation's ε₁ first rises through zero at 0.55 eV, but with an ε₂ of 41 that is too damped to count as a plasmon. The lowest zero that is sharp, or has little loss, is the plasmon at 10.76 eV.", "Up to 8 eV, the mean ε₂ of the transitions between bands has a local peak of 5.7 at 5.1 eV. For light polarised along a, the ε₂ of the transitions between bands is already over 1 at 0.3 eV, the lowest energy that is looked at, so no onset is given. A clear window, in which it stays under 1 just above the plasmon, is looked for only where the plasmon lies under 5 eV.", "At 633 nm, depending on the polarisation, it reflects 58% along a, 63% along b and 61% along c, a contrast of 5 points.", "Between 0.5 and 5 eV, a small sphere of it in water absorbs with its most prominent peak at 4.36 eV, where its cross-section for each volume is 96 μm² per μm³ and ε is −2.9 + 4.7i for the polarisation that absorbs most. The sphere's plasmon needs ε₁ near −3.5 and a small ε₂.", "From 0.3 eV, the lowest energy that is looked at, to 0.54 eV, ε₁ is negative for one polarisation and positive for another, and that is the widest of several such stretches. But to count as hyperbolic it has to be larger in size than ε₂ in both, and no such range is 0.05 eV wide. Within that stretch it comes nearest at 0.40 eV, where ε is −11 + 65i along a, −2.6 + 60i along b and 18 + 46i along c."]}, "run_times": {"this_property": ["Our DFT code, r²SCAN single point with independent-particle optics (12 atoms, 160 k-points, 80-point k-mesh for the optics, 242 bands, k·p interpolation between the k-points): 3.7 min on 4 vCPUs (AMD EPYC)."]}}